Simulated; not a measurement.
{"formula": "Ca5Sb3O", "space_group": "I4/mcm", "property": "relaxed structure and formation energy", "method": {"name": "r²SCAN+rVV10", "program": "dft", "known_error": "On compounds with a large volume per atom in our tests, it missed measured formation enthalpies by 0.06 eV per atom and volumes by 1.7% on average. Its competing phases and elements may have used any of our builds. Put on one zero, their energies agreed within 0.13 meV per atom in nine of ten, but about one magnetic run in fifty ended in another state."}, "notes": ["A learned potential took the relaxation's first steps, and DFT finished it. No distortion of lower symmetry was looked for, except any that an order of spins or orbitals brings, so the crystal may be unstable against one.", "The values with spin–orbit coupling rest on a further run, with no atom moved. All the others leave it out.", "The hull is built from a list of measured and predicted phases of these elements, in the same method. Most of those were relaxed by a learned potential and then loosely by DFT, which in a few left the potential's cell as it was.", "The states at the Fermi level are averaged over about 0.1 eV.", "A label such as Ca1 counts that element's sites, in the structure's order.", "The formation energy is relative to fcc Ca, rhombohedral Sb and O₂ molecules.", "Our list of phases has no other structure of this formula, so none was compared."], "caution": "Some of these results are doubtful; see the notes after them.", "values": {"formation_energy_eV_per_atom": -1.673, "energy_above_hull_meV_per_atom": 32, "cohesive_energy_eV_per_atom": 4.15, "band_gap_eV": 0.0, "states_at_fermi_level_per_eV_per_atom": 0.33, "unenhanced_sommerfeld_coefficient_mJ_per_K2_per_mol_of_atoms": 0.77, "density_g_per_cm3": 4.01, "volume_Å3_per_atom": 26.78, "magnetic_order": "none", "formation_energy_with_spin_orbit_eV_per_atom": -1.674, "band_gap_with_spin_orbit_eV": 0.0, "states_at_fermi_level_with_spin_orbit_per_eV_per_atom": 0.32, "dimensions_of_bonding": 3, "is_polar": false, "nearest_neighbours_Å": {"Ca–O": 2.2, "Ca–Sb": 3.13}, "neighbours": {"Ca1": "6 Sb (4 at 3.13 and 2 at 3.60 Å) and 8 Ca at 3.83 Å", "Ca2": "1 O at 2.20 Å, 5 Sb (1 at 3.25, 2 at 3.26 and 2 at 3.43 Å) and 6 Ca at 3.41 to 3.83 Å", "Sb1": "10 Ca (8 at 3.43 and 2 at 3.60 Å)", "Sb2": "8 Ca (2 at 3.13, 2 at 3.25 and 4 at 3.26 Å) and 1 Sb at 3.39 Å", "O": "4 Ca at 2.20 Å [OCa₄ tetrahedron, angles 101 to 114°]"}, "lowest_mixture_of_other_formulas": [{"formula": "Ca4Sb2O", "space_group": "I4/mmm", "share_of_atoms": 0.778, "formation_energy_eV_per_atom": -1.881, "structure_is_from": "the Materials Project"}, {"formula": "CaSb", "space_group": "P-62m", "share_of_atoms": 0.222, "formation_energy_eV_per_atom": -1.09, "structure_is_by_analogy": true}], "energy_above_that_mixture_meV_per_atom": 32}, "structure": {"cell": {"a": 8.186, "c": 14.391}, "sites": [["Ca", "4c", 0, 0, 0], ["Ca", "16l", 0.1473, 0.6473, 0.153], ["Sb", "4a", 0, 0, 0.25], ["Sb", "8h", 0.3536, 0.8536, 0], ["O", "4b", 0, 0.5, 0.25]], "relaxed_in": "r²SCAN+rVV10", "before_relaxation": {"source": "a calculated one from the Alexandria database", "space_group": "I4/mcm", "cell": {"a": 8.255, "c": 14.543}, "sites": [["Ca", "4c", 0, 0, 0], ["Ca", "16l", 0.1471, 0.6471, 0.1531], ["Sb", "4a", 0, 0, 0.25], ["Sb", "8h", 0.3536, 0.8536, 0], ["O", "4b", 0, 0.5, 0.25]]}}, "notes_on_the_results": {"notes": ["In a separate calculation of its elastic constants at 0 K, a strain lowered the structure's energy, so it came out mechanically unstable. These values are for it undistorted.", "The relaxed crystal is itself among the listed phases, one from Alexandria.", "Weak moments appear on a coarse mesh of k-points, but not on the finest."]}, "run_times": {"relaxation_and_ground_state": ["The learned potential PET-MAD, first guess at the structure, which DFT may not use (18 atoms): 12 s on 4 vCPUs (AMD EPYC).", "r²SCAN+rVV10 single point, 7 runs: from 8 s (18 atoms, 75 k-points, light settings) to 8.0 min (18 atoms, 75 k-points, spin-polarised, light settings) on 4 vCPUs, summing to 10 min.", "r²SCAN+rVV10 single point, 12 runs (spin-polarised): from 6 s (18 atoms, 75 k-points, light settings) to 97 s (36 atoms, 108 k-points) on 16 vCPUs, summing to 6.3 min.", "r²SCAN+rVV10 single point, 2 runs (36 atoms, 54 k-points, spin-polarised, light settings): 4 s each on one H100 GPU.", "r²SCAN+rVV10 relaxation (18 atoms, 75 k-points, spin-polarised, 5 steps): 22 s on 16 vCPUs (AMD EPYC).", "r²SCAN+rVV10 single point with band energies (18 atoms, 5×5×5 k-mesh, bands at 61 k-points): 55 s on 4 vCPUs (Intel Xeon 6975P-C).", "r²SCAN+rVV10 single point with density of states (18 atoms, 75 k-points, 600-point k-mesh for the density of states): 10 s on 16 vCPUs (AMD EPYC).", "r²SCAN+rVV10+SOC single point with density of states (18 atoms, 75 k-points, 600-point k-mesh for the density of states): 4 s on one H100 GPU.", "Together these used 2.6 vCPU-hours and 12 s of an H100."]}}